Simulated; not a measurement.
{"formula": "Y3Al", "space_group": "Immm", "property": "electric field gradients and quadrupole couplings", "method": {"name": "r²SCAN", "program": "dft", "known_error": "In our tests on 74 crystals, 83 quadrupole couplings of various elements lay typically 10% from the measured ones, and within 25% four times in five, though small ones can be far off."}, "notes": ["The gradients are for atoms at rest. Vzz is the tensor's principal value of largest size. A coupling is the size of eQVzz/h, for the isotope's tabulated quadrupole moment Q (Stone, IAEA, INDC(NDS)-0833, 2021). A site's number counts its element's sites in the structure's order."], "caution": "Some of these results are doubtful; see the notes after them.", "values": {"sites": {"Y1": {"Vzz_1e21_V_per_m2": -4.06, "asymmetry": 0.77}, "Y2": {"Vzz_1e21_V_per_m2": 9.06, "asymmetry": 0.04}, "Al": {"Vzz_1e21_V_per_m2": 0.26, "asymmetry": 0.62, "Vzz_axis": "along a", "isotope": "27Al", "quadrupole_coupling_size_MHz": 0.937, "highest_NQR_line_MHz": 0.264}}}, "structure": {"cell": {"a": 3.793, "b": 5.263, "c": 11.372}, "sites": [["Y", "2a", 0, 0, 0], ["Y", "4j", 0.5, 0, 0.2855], ["Al", "2c", 0.5, 0.5, 0]], "relaxed_in": "r²SCAN", "starting_structure": "a calculated one from the Alexandria database"}, "ground_state": {"method": "r²SCAN", "program": "dft", "energy_above_hull_meV_per_atom": 34, "magnetic_order": "none"}, "notes_on_the_results": {"notes": ["By Löwdin's projections, Al's p orbital along the axis of Vzz holds 0.79 electrons, and the two across it 0.87 each on average. These counts move charge from anions to cations, so they compare only between sites with like neighbours, and to about 0.03 electron. In our tests an imbalance of under 0.2 electron followed the gradient poorly.", "At Y1 and Y2, a coarser mesh of k-points may change the gradient by up to a quarter, or by 0.04 × 10²¹ V/m² where it is small."]}, "run_times": {"this_property": ["r²SCAN single point with electric field gradients, 2 runs (4 atoms): 10 s (3,888 k-points) and 15 s (9,000 k-points) on 16 vCPUs.", "r²SCAN single point (4 atoms, 2,000 k-points): 25 s on 4 vCPUs (AMD EPYC).", "Together these used 8.3 vCPU-minutes."]}}